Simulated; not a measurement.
{"formula": "Rb2AgCl3", "space_group": "Pnma", "property": "Bader charges", "method": {"name": "r²SCAN+rVV10, with Bader's analysis of the density", "program": "our DFT code", "known_error": "In our tests on over 100 crystals, our DFT code's and VASP's mean charges of an element differed by 0.01 e in the median, and by about 0.3 e at most, in perchlorates, where our DFT code's match a calculation with all the electrons."}, "notes": ["Sites are numbered by element in the order of the structure's list, and are given only where an element's atoms differ by 0.05 e or more.", "A Bader charge is not an oxidation state: in a salt it's usually smaller, and in an alloy it also counts how the atoms share the space.", "Our own script averages the atoms' charges, and gives any maximum of the density on a bond between two like atoms of a non-metal or metalloid to those atoms.", "The remaining notes are on the crystal's structure and ground state.", "r²SCAN+rVV10 puts Cu's and Ag's filled d levels too high, so such a compound's gap is typically 1 to 2 eV too narrow, and can close."], "structure": {"cell": {"a": 9.065, "b": 4.446, "c": 17.639}, "sites": [["Rb", "4c", 0.0723, 0.25, 0.2122], ["Rb", "4c", 0.2434, 0.25, 0.9584], ["Ag", "4c", 0.1231, 0.25, 0.6328], ["Cl", "4c", 0.0057, 0.25, 0.4023], ["Cl", "4c", 0.1925, 0.25, 0.7752], ["Cl", "4c", 0.3831, 0.25, 0.5732]], "relaxed_in": "r²SCAN+rVV10", "starting_structure": "a measured one from the Crystallography Open Database"}, "values": {"mean_charges_e": {"Rb": 0.85, "Ag": 0.53, "Cl": -0.75}, "charges_of_unlike_sites_e": {"Cl1": -0.7, "Cl2": -0.77, "Cl3": -0.77}, "mean_basin_volumes_Å3": {"Rb": 26.9, "Ag": 22.6, "Cl": 32.9}}, "ground_state": {"method": "r²SCAN+rVV10", "program": "our DFT code", "energy_above_hull_meV_per_atom": 0, "magnetic_order": "none"}, "run_times": {"this_property": ["Our DFT code, r²SCAN+rVV10 single point with Bader charges (24 atoms, 56 k-points): 21 s on 16 vCPUs (AMD EPYC)."]}}